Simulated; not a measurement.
{"formula": "Sc2Hf4Sn3N3", "space_group": "C2/c", "property": "orbital make-up of the electronic states", "method": {"name": "r²SCAN, with Löwdin's projections of the states", "program": "our DFT code", "known_error": "In our tests on 61 crystals, our DFT code and VASP agreed within 0.05 eV on a centre and 1 point on a share nine times in ten, but another choice of orbitals often changes a share by 10 to 60% of itself, and typically moves a centre by 0.1 eV, or by 0.3 for an early metal's d and 0.7 for a metal's p."}, "notes": ["Our DFT code projects the states on free atoms' orbitals, made orthogonal by Löwdin's method, and our own script averages over energy, so counts and shares are approximate.", "A shell's centre is the mean energy of the middle 80% of its filled states, over all its element's atoms, and its marks are the means around their 10% and 90% points. Its count includes its share of the bonds, so a formally empty shell has one too.", "What a shell has below the lowest energy that is counted, as in the 2s bands of N, O and F, is left out, so its count can be short.", "Energies are from the Fermi level, and states are counted down to −12 eV, or −17 for Sn 5s. A shell may have gaps between its marks, so its centre is a mean and needn't be a level. Weight in a distant band can pull a mark far out, and the centre too.", "Densities of states are of both spins, and are converged to about 5%, except beside narrow peaks and in dips. Those at the Fermi level are averaged over about 0.1 eV, so beside a steep edge they take in its tail.", "The rest of the states lies in shells that aren't named, such as most elements' outer s, or in no orbital, as between the atoms. Most metals' empty p shells aren't projected on, so their neighbours' counts and shares take in part of that weight.", "The d shell of Sc is wide enough to take in part of the neighbours' states, so its weight in the filled states and at the Fermi level can be too high.", "These states are calculated without spin–orbit coupling, which would split Hf 5d and Sn 5p."], "structure": {"cell": {"a": 9.822, "b": 5.675, "c": 14.737, "beta": 102.84}, "sites": [["Sc", "8f", 0.0529, 0.0815, 0.9141], ["Hf", "8f", 0.1113, 0.413, 0.0841], ["Hf", "8f", 0.2239, 0.4181, 0.4158], ["Sn", "4e", 0, 0.5815, 0.25], ["Sn", "8f", 0.1678, 0.0842, 0.2507], ["N", "4c", 0.25, 0.25, 0], ["N", "8f", 0.0843, 0.2528, 0.5]], "relaxed_in": "r²SCAN", "starting_structure": "a calculated one from the Open Quantum Materials Database"}, "values": {"filled_shells": {"Sc 3d": {"electrons_per_atom": 1.8, "centre_eV": -2.81, "lower_mark_eV": -6.4, "upper_mark_eV": -0.4}, "Hf 5d": {"electrons_per_atom": 2.8, "centre_eV": -3.3, "lower_mark_eV": -6.8, "upper_mark_eV": -0.5}, "Sn 5s": {"electrons_per_atom": 1.4, "centre_eV": -8.0, "lower_mark_eV": -10.7, "upper_mark_eV": -3.9}, "Sn 5p": {"electrons_per_atom": 2.8, "centre_eV": -3.58, "lower_mark_eV": -7.9, "upper_mark_eV": -1.4}, "N 2p": {"electrons_per_atom": 4.1, "centre_eV": -5.55, "lower_mark_eV": -6.7, "upper_mark_eV": -4.4}}, "states_at_the_fermi_level_per_eV_per_atom": 0.35, "mean_states_per_eV_per_atom_in_ranges_from_the_fermi_level": {"−1.5 to 0 eV": 0.31, "−0.3 to 0 eV": 0.35, "0 to 0.3 eV": 0.37, "0 to 1.5 eV": 0.5}, "shares_at_the_fermi_level_percent": {"Hf 5d": 50, "Sc 3d": 22, "Sn 5p": 16, "N 2p": 5, "Sn 5s": 2, "the rest": 6}, "states_at_the_fermi_level_per_eV_per_atom_of_its_element": {"Sc 3d": 0.46, "Hf 5d": 0.52, "Sn 5s": 0.032, "Sn 5p": 0.22, "N 2p": 0.064}}, "ground_state": {"method": "r²SCAN", "program": "our DFT code", "energy_above_hull_meV_per_atom": 64, "magnetic_order": "none"}, "notes_on_the_results": {"notes": ["Within 1.5 eV of the Fermi level the density of states, per eV and atom and averaged over about 0.1 eV, is highest (0.68) at the upper end of that range. Within 1.5 eV of the Fermi level it is lowest (0.24) at −1.15 eV."]}, "run_times": {"this_property": ["Our DFT code, r²SCAN single point with density of states (24 atoms, 8×8×8 k-mesh, 14×14×14 k-mesh for the density of states): 11 min on 16 vCPUs (Intel Xeon)."]}}